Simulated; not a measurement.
{"material": "amorphous Si₂₉Sb₉Sn₈Te₅₄", "family": "selector and phase-change alloys", "design": {"base": "Te", "second": "Si", "second_percent": 29, "third": "Sn", "third_percent": 8, "fourth": "Sb", "fourth_percent": 9}, "nominal_atomic_percent": {"Sb": 9.0, "Si": 29.0, "Sn": 8.0, "Te": 54.0}, "method": "One cell of this glass, which learned potentials quenched from the melt and DFT then relaxed. One cell's values scatter about the glass's. The melts were cooled under a load, which was chosen to bring six trial glasses near their measured densities. So fast a quench leaves more disorder than a real glass has, and the composition may really crystallise or unmix. VASP then calculated the cells in r²SCAN+rVV10 at one k-point, without spin. A cell counts as relaxed if no force is over 0.15 eV/Å. A learned potential proposes how the ions follow a strain or a field, and directions in which it slides are pinned. That can leave one cell's modulus a fifth too high. The moduli are Voigt's averages, an upper bound. Neighbours are counted within 0.4 Å of the sum of their covalent radii but not across four-membered rings, and their means are over the atoms. The mean bond length averages each kind of bond's median. The formation energy is from the elements' crystals and molecules, whose runs had their own cutoff and k-meshes, with no correction. The electrons' responses are plain r²SCAN's. The spectrum is of independent electrons on a finer mesh, with the empty bands raised by HSE06's shift. Tauc's line is fitted where α is 100,000 to 400,000 per cm. The index is at 1550 nm, from that spectrum alone. The index leaves out the defects' absorption, below the Tauc gap or under 0.25 eV in r²SCAN. A nearly gapless cell's index can be a fifth from the others'.", "check_against_measurements": {"summary": "Against measurements on chalcogenide films and glasses, this method's mean error, and its root-mean-square error in a change, were: density 3% low and 4% (32 cases, and 1 with no value); Young's modulus 14% low and 20% (32 cases); index 7% high and 11% (18 cases); dielectric constant κ 4% high and 24% (8 cases, and 2 with no value); Tauc gap 22% low and 29% (27 cases). Over amorphous materials of all sorts, they were 1% high and 2% for 50 bond lengths, and 1% high and 13% for 53 coordination numbers. Between like materials the Tauc gap did no better than predicting no change. There were too few cases to judge dielectric constant κ. No formation energy or thermal conductivity was compared.", "properties": {"density": {"bar": "met", "least_change_taken_as_resolved": "10%"}, "Young's modulus": {"bar": "missed, with an error in a change of 20%, against a bar of 13% and 44% for predicting no change", "least_change_taken_as_resolved": "22%"}, "refractive index": {"bar": "missed, with an error in a change of 11%, against a bar of 3.5% and 22% for predicting no change", "least_change_taken_as_resolved": "13%"}, "mean bond length": {"bar": "missed, with an error in a change of 2.7% among films, against a bar of 2% and 22% for predicting no change", "least_change_taken_as_resolved": "4%"}, "mean coordination number": {"bar": "missed, with an error in a change of 13% (15% among films), against a bar of 10% and 69% for predicting no change", "least_change_taken_as_resolved": "17%"}}, "failed": {"Tauc gap, between like materials": "an error in a change of 29%, against a bar of 9% and 24% for predicting no change"}}, "atoms_in_the_cell": {"Sb": 10, "Si": 29, "Sn": 8, "Te": 54}, "density_g_per_cm3": 4.829, "youngs_modulus_gpa": 22.924, "mean_coordination": 2.812, "mean_bond_length_angstrom": 2.635, "formation_energy_ev_per_atom": -0.0, "static_dielectric_constant": 15.766, "refractive_index": 3.499, "tauc_gap_ev": 1.007, "bulk_modulus_gpa": 17.569, "shear_modulus_gpa": 8.937, "electronic_dielectric_constant": 10.741, "hse06_gap_between_levels_at_gamma_ev": 0.808, "failures": [], "structure_from_the_learned_potential": {"cubic_cell_side_angstrom": 14.976, "positions_angstrom": {"Sb": [[3.574, 10.171, 14.076], [7.36, 12.692, 6.955], [12.041, 5.359, 12.084], [2.48, 14.059, 12.223], [4.287, 11.053, 4.191], [13.704, 4.723, 7.932], [4.722, 0.029, 10.381], [14.69, 13.405, 4.41], [0.055, 7.898, 10.557], [13.645, 2.095, 4.227]], "Si": [[5.932, 11.185, 13.376], [12.524, 4.459, 4.443], [0.217, 14.827, 11.03], [13.135, 10.987, 9.148], [6.784, 4.489, 7.317], [0.035, 2.218, 11.027], [13.116, 13.195, 8.358], [0.089, 3.115, 13.175], [10.227, 0.516, 14.059], [1.002, 10.328, 2.301], [10.522, 10.223, 6.463], [12.136, 14.045, 13.821], [13.156, 13.675, 11.7], [5.109, 6.724, 0.515], [9.988, 7.992, 4.445], [1.546, 4.803, 5.157], [4.416, 8.838, 1.257], [7.314, 4.841, 5.028], [6.294, 11.288, 11.072], [13.639, 2.498, 14.924], [12.607, 13.63, 6.102], [5.272, 6.932, 13.189], [4.618, 12.418, 9.901], [4.752, 14.841, 4.907], [4.892, 12.186, 7.6], [9.439, 5.697, 4.51], [6.141, 1.395, 5.961], [6.817, 14.435, 11.954], [4.097, 3.479, 14.439]], "Sn": [[12.497, 13.596, 2.475], [1.123, 5.574, 9.135], [7.827, 7.633, 12.854], [8.698, 7.499, 8.643], [0.934, 11.717, 14.104], [7.696, 3.873, 13.943], [12.428, 7.212, 1.344], [3.875, 3.923, 3.853]], "Te": [[10.313, 9.036, 2.23], [0.332, 14.381, 8.543], [10.817, 4.758, 2.562], [12.882, 2.827, 9.817], [11.17, 2.869, 14.349], [7.519, 6.198, 0.881], [10.541, 0.572, 3.097], [8.303, 12.731, 10.818], [8.854, 5.426, 10.929], [4.647, 3.114, 6.997], [5.882, 13.59, 14.18], [0.59, 2.726, 6.316], [2.182, 3.12, 10.045], [2.189, 1.891, 14.058], [3.223, 8.066, 12.282], [7.925, 10.06, 14.333], [12.469, 6.947, 9.756], [8.439, 3.365, 8.889], [8.84, 14.7, 1.0], [14.514, 10.6, 4.337], [11.773, 1.01, 6.274], [3.091, 5.239, 0.996], [2.706, 8.605, 3.179], [4.591, 9.844, 6.737], [13.384, 11.114, 11.674], [6.599, 13.163, 4.265], [14.415, 6.204, 4.561], [2.144, 12.473, 1.701], [7.43, 0.373, 7.893], [5.177, 4.533, 12.342], [10.623, 10.525, 8.954], [12.01, 8.29, 5.96], [10.804, 4.607, 6.335], [0.008, 9.183, 0.328], [14.831, 5.616, 13.125], [11.186, 7.525, 13.7], [14.555, 3.837, 1.802], [10.657, 12.337, 5.066], [3.223, 13.789, 6.583], [8.696, 1.214, 12.104], [11.494, 14.342, 9.932], [2.587, 6.353, 6.9], [14.889, 9.505, 8.141], [3.323, 0.806, 3.181], [11.85, 11.944, 0.211], [8.247, 9.328, 5.779], [2.367, 11.644, 10.675], [6.243, 10.115, 2.383], [14.073, 0.011, 0.253], [5.514, 6.397, 4.282], [5.949, 6.548, 8.32], [7.456, 2.48, 4.087], [6.674, 8.976, 10.29], [5.892, 2.125, 0.454]]}}, "structure_relaxed_by_dft": {"cubic_cell_side_angstrom": 15.03, "positions_angstrom": {"Sb": [[3.633, 10.169, 14.146], [7.309, 12.633, 7.096], [12.258, 5.62, 12.353], [2.393, 14.084, 12.279], [4.24, 11.12, 4.193], [13.765, 4.798, 7.939], [4.662, 15.008, 10.494], [14.683, 13.327, 4.361], [0.172, 7.951, 10.572], [13.865, 2.103, 4.284]], "Si": [[5.985, 11.163, 13.471], [12.687, 4.463, 4.417], [0.16, 14.954, 11.065], [13.084, 11.037, 9.194], [6.67, 4.504, 7.268], [0.005, 2.293, 11.042], [13.126, 13.226, 8.354], [0.114, 3.212, 13.17], [10.228, 0.58, 14.046], [0.952, 10.308, 2.207], [10.462, 10.184, 6.667], [12.159, 14.18, 13.819], [13.139, 13.813, 11.681], [5.204, 6.74, 0.525], [9.984, 7.985, 4.547], [1.69, 4.75, 5.124], [4.456, 8.837, 1.269], [7.287, 4.964, 5.028], [6.244, 11.307, 11.156], [13.663, 2.634, 14.899], [12.635, 13.569, 6.083], [5.298, 6.886, 13.224], [4.558, 12.425, 10.002], [4.819, 14.88, 4.944], [4.814, 12.208, 7.69], [9.49, 5.682, 4.555], [6.262, 1.375, 5.933], [6.766, 14.493, 12.078], [4.093, 3.487, 14.499]], "Sn": [[12.575, 13.814, 2.385], [1.177, 5.647, 9.093], [7.571, 7.92, 12.429], [8.903, 6.468, 8.731], [1.005, 11.686, 14.043], [7.716, 3.851, 14.13], [12.603, 7.385, 1.578], [4.043, 3.849, 3.716]], "Te": [[10.337, 9.088, 2.35], [0.287, 14.434, 8.587], [10.943, 4.861, 2.579], [12.911, 2.935, 9.846], [11.186, 2.914, 14.326], [7.558, 6.151, 0.968], [10.503, 0.557, 3.077], [8.24, 12.794, 10.958], [9.078, 5.745, 11.566], [4.618, 3.024, 6.88], [5.865, 13.563, 14.306], [0.602, 2.808, 6.464], [2.151, 3.139, 10.013], [2.164, 1.928, 14.082], [3.421, 8.182, 12.17], [8.038, 9.952, 14.32], [12.602, 7.112, 9.931], [8.436, 3.453, 8.676], [8.863, 14.747, 0.935], [14.379, 10.532, 4.174], [11.889, 0.958, 6.127], [3.117, 5.336, 0.92], [2.693, 8.636, 3.129], [4.446, 9.89, 6.756], [13.367, 11.267, 11.731], [6.602, 13.091, 4.379], [14.581, 6.21, 4.669], [2.009, 12.512, 1.67], [7.765, 0.337, 7.681], [5.264, 4.48, 12.398], [10.599, 10.431, 9.165], [11.988, 8.264, 6.099], [10.938, 4.52, 6.294], [15.028, 9.161, 0.203], [0.114, 5.728, 13.137], [11.324, 7.655, 14.05], [14.531, 3.996, 1.728], [10.592, 12.296, 5.243], [3.252, 13.898, 6.651], [8.638, 1.251, 12.127], [11.472, 14.405, 9.878], [2.785, 6.274, 6.886], [14.906, 9.61, 8.18], [3.259, 0.748, 3.293], [11.936, 12.078, 0.216], [8.234, 9.261, 5.9], [2.259, 11.681, 10.702], [6.243, 10.171, 2.409], [14.105, 0.13, 0.18], [5.477, 6.526, 4.347], [5.946, 6.46, 8.591], [7.431, 2.596, 4.032], [6.919, 9.222, 10.0], [5.801, 2.062, 0.504]]}}, "run_times": ["melt and quench on a learned NEP in LAMMPS, and an anneal on PET-MAD-S 1.6, 6 runs (96 to 101 atoms): 1,202 to 1,680 s each on 4 vCPUs (AMD EPYC).", "r²SCAN+rVV10 relaxation in VASP, 6 runs (96 to 101 atoms): 571 to 3,922 s each on 16 vCPUs (AMD EPYC, Intel Xeon).", "r²SCAN response to a field in VASP, with no result: 129 s on 16 vCPUs (AMD EPYC).", "r²SCAN+rVV10 elastic constants in VASP, 6 runs (96 to 101 atoms): 795 to 1,534 s each on 16 vCPUs (AMD EPYC, Intel Xeon).", "HSE06 levels in VASP, 4 runs (96 to 101 atoms): 132 to 282 s each on 16 vCPUs (AMD EPYC, Intel Xeon).", "r²SCAN optical spectrum in VASP, 4 runs (96 to 101 atoms): 379 to 1,152 s each on 16 vCPUs (AMD EPYC, Intel Xeon).", "r²SCAN response to a field in VASP, 3 runs (99 to 101 atoms): 1,635 to 3,170 s each on 16 vCPUs (AMD EPYC, Intel Xeon).", "r²SCAN+rVV10 force constants in VASP, 3 runs (99 to 101 atoms): 632 to 951 s each on 16 vCPUs (AMD EPYC)."]}